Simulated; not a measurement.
{"formula": "LaYFe2Si4", "space_group": "Pm", "property": "magnetic moments under pressure", "method": {"name": "r²SCAN, from cells of slightly less and more volume with the shape and atoms relaxed, at 0 K", "program": "dft", "known_error": "In our tests of r²SCAN on three strongly magnetic metals, the net moment's fall with pressure was within 12% of the measured one in two of them, but three times too small in YFe₂, and in 29 crystals whose d ln m/d ln V was 1 or more, another meta-GGA found no magnetic order in half, and typically differed by a factor of two in the rest."}, "notes": ["The remaining notes are on the crystal's structure and ground state.", "r²SCAN puts the magnetic metals Cr, Fe and Co too low in energy beside many of their compounds, so one that has been made can seem unstable, most of all where that element is among its competing phases.", "r²SCAN can give a metal moments that are too large, or that the real one lacks, and can choose the wrong order."], "caution": "The crystal's structure or ground state is in some doubt; see the notes after the results.", "structure": {"cell": {"a": 4.348, "b": 4.032, "c": 8.179, "beta": 103.8}, "sites": [["La", "1a", 0, 0, 0], ["Y", "1b", 0.2153, 0.5, 0.4158], ["Fe", "1a", 0.7187, 0, 0.5887], ["Fe", "1b", 0.4843, 0.5, 0.8169], ["Si", "1a", 0.2789, 0, 0.6953], ["Si", "1a", 0.6506, 0, 0.3046], ["Si", "1b", 0.566, 0.5, 0.1175], ["Si", "1b", 0.9221, 0.5, 0.7032]], "relaxed_in": "r²SCAN", "starting_structure": "a calculated one from the Open Quantum Materials Database"}, "values": {"log_moment_slope_with_log_volume": 4.07, "hydrostatic_bulk_modulus_GPa": 96.2}, "ground_state": {"method": "r²SCAN", "program": "dft", "energy_above_hull_meV_per_atom": 37, "magnetic_order": "antiferromagnetic"}, "notes_on_the_results": {"notes": ["With 2% less and more volume (steps of 0.02 in ln V), and the shape and atoms relaxed, in the same magnetic order, the pressure changes by +1.98 and −1.87 GPa, which is a bulk modulus of 96.2 GPa. Each 1% of volume changes a by 0.30%, b by 0.27% and c by 0.41%, and the angles too.", "The integral of the spin density's size, which is 0.50 μB per atom, changes by −8.96% when squeezed and by +7.32% when stretched, so d ln m/d ln V is 4.07.", "The remaining notes are on the crystal's structure and ground state.", "In its magnetic order, a distortion strains the crystal by up to 0.3% and shifts atoms by up to 0.04 Å, which is averaged out in the structure that is given."]}, "run_times": {"this_property": ["r²SCAN relaxation in a fixed cell, 9 runs (16 atoms, 350 k-points, spin-polarised): from 3.0 min (3 steps) to 5.4 min (4 steps) on 16 vCPUs (AMD EPYC), summing to 40 min."]}}